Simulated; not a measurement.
{"formula": "Ba2Mg2As2O", "space_group": "C2/m", "property": "electric field gradients and quadrupole couplings", "method": {"name": "r²SCAN", "program": "dft", "known_error": "In our tests on 74 crystals, 83 quadrupole couplings of various elements lay typically 10% from the measured ones, and within 25% four times in five, though small ones can be far off."}, "notes": ["The gradients are for atoms at rest. Vzz is the tensor's principal value of largest size. A coupling is the size of eQVzz/h, for the isotope's tabulated quadrupole moment Q (Stone, IAEA, INDC(NDS)-0833, 2021).", "The remaining notes are on the crystal's structure and ground state.", "The gap in r²SCAN is typically 20 to 30% too narrow, by our tests."], "caution": "Some of these results are doubtful; see the notes after them.", "values": {"sites": {"Ba": {"Vzz_1e21_V_per_m2": 3.35, "asymmetry": 0.5, "isotope": "137Ba", "quadrupole_coupling_size_MHz": 19.1, "highest_NQR_line_MHz": 9.96}, "Mg": {"Vzz_1e21_V_per_m2": -1.4, "asymmetry": 0.63, "isotope": "25Mg", "quadrupole_coupling_size_MHz": 6.75, "highest_NQR_line_MHz": 1.9}, "As": {"Vzz_1e21_V_per_m2": 1.55, "asymmetry": 0.86, "Vzz_axis": "at 59° to its shortest bond (to Mg)", "isotope": "75As", "quadrupole_coupling_size_MHz": 11.6, "highest_NQR_line_MHz": 6.5}, "O": {"Vzz_1e21_V_per_m2": 0.26, "asymmetry": 0.73, "isotope": "17O", "quadrupole_coupling_size_MHz": 0.161, "highest_NQR_line_MHz": 0.045}}}, "structure": {"cell": {"a": 12.26, "b": 4.296, "c": 7.592, "beta": 122.08}, "sites": [["Ba", "4i", 0.4502, 0, 0.698], ["Mg", "4i", 0.181, 0, 0.0736], ["As", "4i", 0.189, 0, 0.723], ["O", "2a", 0, 0, 0]], "relaxed_in": "r²SCAN", "starting_structure": "a calculated one from the Open Quantum Materials Database"}, "ground_state": {"method": "r²SCAN", "program": "dft", "energy_above_hull_meV_per_atom": 56, "magnetic_order": "none"}, "notes_on_the_results": {"notes": ["By Löwdin's projections, As's p orbital along the axis of Vzz holds 1.51 electrons, and the two across it 1.49 each on average. These counts move charge from anions to cations, so they compare only between sites with like neighbours, and to about 0.03 electron. In our tests an imbalance of under 0.2 electron followed the gradient poorly.", "Where the asymmetry is near 1, Vzz's sign and axis say little."]}, "run_times": {"this_property": ["r²SCAN single point with electric field gradients (7 atoms, 225 k-points): 13 s on 4 vCPUs (AMD EPYC).", "r²SCAN single point (7 atoms, 225 k-points): 14 s on 4 vCPUs (AMD EPYC).", "Together these used 1.8 vCPU-minutes."]}}